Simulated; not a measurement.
{"formula": "UO2", "space_group": "Fm-3m", "property": "the gap and the moments in a hybrid functional", "method": {"name": "a repeat of a hybrid functional, starting from the crystal as relaxed in r²SCAN+U (U = 1 eV on uranium)", "program": "VASP 6.6.1", "settings": {"hybrid": "HSE06"}, "the_first_calculation_was_run_in": "HSE06", "as_run": ["HSE06 couldn't be repeated in VASP. The electrons did not reach self-consistency."], "the_first_calculation_in_general": "Bands and any moments are made self-consistent in the hybrid from the ground state's magnetic order, with atoms held and without spin–orbit coupling. The less a crystal screens, the more exact exchange it needs. In our tests against 125 nonmagnetic solids' measured gaps, HSE06 was mostly nearer where PBE0 gave under 5 eV, which averaged 0.5 too wide. PBE0 was nearer above. Beyond 6.5 eV both fell short. Our DFT code gives the levels and the moments, and our own scripts find the band edges among them."}, "values": {}, "structure": {"cell": {"a": 5.486}, "sites": [["U", "4a", 0, 0, 0], ["O", "8c", 0.25, 0.25, 0.25]], "relaxed_in": "r²SCAN+U (U = 1 eV on uranium)", "starting_structure": "a measured one from the Crystallography Open Database"}, "notes_on_the_results": {"notes": ["HSE06 couldn't be repeated in VASP. The electrons did not reach self-consistency."]}, "run_times": {"this_calculation": ["VASP, HSE06 single point with band energies and its r²SCAN start, with its SCF unconverged, 2 runs (6 atoms, 32 k-points, bands at 1 k-point, spin-polarised, light settings): 26 to 29 min each on 16 vCPUs (AMD EPYC)."]}}